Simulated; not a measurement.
{"formula": "BaInOsO6", "space_group": "P312", "property": "magnetic ground state among collinear orders", "method": {"name": "r²SCAN", "program": "dft", "known_error": "On insulators without a U in our tests, it told rightly whether a magnet has a net moment or is an antiferromagnet in 124 of 135, missed measured ordered moments by 0.4 μB on average, and gave an order to 9 of 22 that really have none. Its competing phases and elements may have used any of our builds. Put on one zero, their energies agreed within 0.13 meV per atom in nine of ten, but about one magnetic run in fifty ended in another state."}, "notes": ["The moments are spins alone, and a site's is that within a sphere whose radius is about 0.4 of its atom's shortest bond. That holds only a third to three quarters of a 4d or 5d ion's spin.", "The values with spin–orbit coupling rest on a further run, with no atom moved and the spins started along c. All the others leave it out.", "The magnetic orders were compared without spin–orbit coupling, which is strong on Os, and can change which is lowest."], "caution": "Some of these results are doubtful; see the notes after them.", "structure": {"cell": {"a": 5.49, "c": 5.488}, "sites": [["Ba", "1a", 0, 0, 0], ["In", "1d", "1/3", "2/3", 0.5], ["Os", "1f", "2/3", "1/3", 0.5], ["O", "6l", 0.4125, 0.0352, 0.7004]], "relaxed_in": "r²SCAN", "starting_structure": "a calculated one from the Alexandria database"}, "values": {"magnetic_order": "antiferromagnetic", "kind_of_order_is_decided_in_this_method": true, "net_moment_μB_per_formula_unit": 0.0, "site_moments_μB": {"Os": [0.38, -0.38], "O": [0.03, -0.03]}, "with_spin_orbit": {"sizes_of_spin_moments_μB": {"Os": 0.34}}, "without_it_on_the_same_k_points": {"sizes_of_spin_moments_μB": {"Os": 0.38}}, "list_of_orders": [{"order": "the ground state's order (spins opposed in 2/3 of the Os–Os pairs at 5.49 Å and all at 5.50 Å)", "energy_meV_per_magnetic_atom": -12.2}, {"order": "spins opposed in 2/3 of the Os–Os pairs at 5.49 Å and none at 5.50 Å", "energy_meV_per_magnetic_atom": -6.0}, {"order": "spins opposed in none of the Os–Os pairs at 5.49 Å and all at 5.50 Å", "energy_meV_per_magnetic_atom": -5.8}, {"order": "parallel spins", "energy_meV_per_magnetic_atom": 0}]}, "ground_state": {"method": "r²SCAN", "program": "dft", "energy_above_hull_meV_per_atom": 75}, "notes_on_the_results": {"notes": ["By their coarse meshes of k-points, the list's energies can be several meV off.", "Spins are opposed in 3/4 of the Os–Os pairs at 5.49 Å and in 1/3 at 7.76 Å. The spins form alternating (101) layers, 3.6 Å apart.", "This is the lowest state found from five collinear starts. The list's distances and energies, per Os, are from rougher runs with fewer k-points, on the structure relaxed from parallel spins. With the two compared states relaxed and with the full k-points, this state lies 14.0 meV per Os below parallel spins. The list leaves out the state without moments, which lies at +97.", "In its magnetic order, a distortion shifts atoms by up to 0.01 Å, which is averaged out in the structure that is given.", "Without a U, the gap in r²SCAN of a compound with moments on an open d shell can be several times too narrow."]}}